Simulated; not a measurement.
{"formula": "Rb4Mg3H10", "space_group": "Cmce", "property": "Seebeck coefficient against doping and temperature", "of": {"carriers": "electrons"}, "method": {"name": "Boltzmann equation at a constant relaxation time, on HSE06's bands with spin–orbit coupling, as our own script fitted them to its levels and r²SCAN's", "program": "The DFT code and BoltzTraP2 26.3.1", "known_error": "In our only tests with gaps over 1 eV in r²SCAN, on three oxides and TiCoSb, whose gaps reach 2.2 eV, it fell short of all 14 measured coefficients, typically by a third. Our checks add no k-points between the lines that a note describes, so a value can occasionally be off by several times what they show, above all where many bands cross near an edge, as in a supercell."}, "notes": ["Each mass is that of one parabolic band with as many electrons and the same conductivity or Seebeck coefficient.", "The values without an axis are for grains of all orientations side by side.", "While one sign of carrier conducts, the coefficient depends on how the relaxation time changes with energy, and not on its length. The second set of values has scattering in proportion to the density of states, which in doped crystals missed measurements by more, nearly always falling short, and sometimes had the wrong sign.", "Doping only moves the Fermi level in the static crystal's bands, which is crude at 10²¹ per cm³. Phonon drag and polarons are left out, and whether the crystal can be so doped or so heated isn't calculated.", "The remaining notes are on the crystal's structure and ground state.", "The gap in r²SCAN is typically 20 to 30% too narrow, by our tests."], "structure": {"cell": {"a": 6.004, "b": 14.091, "c": 13.393}, "sites": [["Rb", "8f", 0, 0.04, 0.3611], ["Rb", "8f", 0, 0.243, 0.1042], ["Mg", "4a", 0, 0, 0], ["Mg", "8f", 0, 0.1239, 0.844], ["H", "8e", 0.25, 0.3856, 0.25], ["H", "8f", 0, 0.0252, 0.1447], ["H", "8f", 0, 0.2426, 0.3554], ["H", "16g", 0.2135, 0.0988, 0.9616]], "relaxed_in": "r²SCAN", "starting_structure": "a calculated one from the Materials Project"}, "values": {"net_doping_per_cm3": [1e+18, 1e+19, 1e+20, 1e+21], "seebeck_coefficient_microvolt_per_K": {"300 K": [-476, -281, -122, -38], "600 K": [-594, -398, -216, -74], "900 K": [-660, -462, -271, -104]}, "seebeck_coefficient_with_scattering_by_density_of_states_microvolt_per_K": {"300 K": [-422, -228, -63, -16], "600 K": [-511, -315, -133, -25], "900 K": [-573, -375, -186, -42]}, "seebeck_coefficient_by_axis_microvolt_per_K": {"a": {"300 K": [-477, -283, -129, -46], "600 K": [-609, -412, -233, -82], "900 K": [-675, -477, -285, -107]}, "b": {"300 K": [-476, -282, -124, -32], "600 K": [-596, -399, -218, -67], "900 K": [-660, -462, -270, -101]}, "c": {"300 K": [-474, -279, -114, -33], "600 K": [-575, -378, -194, -67], "900 K": [-640, -442, -252, -103]}}, "conductivity_over_relaxation_time_1e18_per_ohm_m_s": {"300 K": [0.051, 0.5, 4.8, 40], "600 K": [0.046, 0.46, 4.5, 36], "900 K": [0.041, 0.41, 4.0, 32]}, "conductivity_over_relaxation_time_by_axis_1e18_per_ohm_m_s": {"a": {"300 K": [0.05, 0.5, 4.8, 52], "600 K": [0.049, 0.49, 4.9, 48], "900 K": [0.047, 0.47, 4.7, 41]}, "b": {"300 K": [0.052, 0.52, 4.9, 43], "600 K": [0.049, 0.48, 4.7, 38], "900 K": [0.043, 0.43, 4.2, 33]}, "c": {"300 K": [0.049, 0.49, 4.6, 25], "600 K": [0.042, 0.42, 3.9, 24], "900 K": [0.034, 0.34, 3.2, 22]}}, "fermi_level_above_the_conduction_band_bottom_eV": {"300 K": [-0.08, -0.01, 0.08, 0.28], "600 K": [-0.22, -0.1, 0.04, 0.27], "900 K": [-0.39, -0.21, -0.02, 0.24]}, "conductivity_mass_in_electron_masses": {"300 K": [0.56, 0.56, 0.59, 0.7], "600 K": [0.61, 0.61, 0.63, 0.77], "900 K": [0.68, 0.68, 0.7, 0.88]}, "seebeck_mass_in_electron_masses": {"300 K": [0.87, 0.88, 1.0, 1.3], "600 K": [1.1, 1.1, 1.2, 1.3], "900 K": [1.2, 1.2, 1.2, 1.3]}, "highest_power_factor_over_relaxation_time_1e10_W_per_m_K2_s": {"300 K": 11, "600 K": 28, "900 K": 41}, "doping_at_that_power_factor_per_cm3": {"300 K": 4e+20, "600 K": 4e+20, "900 K": 4e+20}, "seebeck_coefficient_at_that_power_factor_microvolt_per_K": {"300 K": -76, "600 K": -132, "900 K": -159}, "with_a_coefficient_of_at_least_100_microvolt_per_K": {"highest_power_factor_over_relaxation_time_1e10_W_per_m_K2_s": {"300 K": 8.7}, "doping_at_that_power_factor_per_cm3": {"300 K": 2e+20}, "seebeck_coefficient_at_that_power_factor_microvolt_per_K": {"300 K": -101}}, "gap_of_these_bands_eV": 4.47}, "ground_state": {"method": "r²SCAN", "program": "dft", "energy_above_hull_meV_per_atom": 0, "magnetic_order": "none"}, "notes_on_the_results": {"notes": ["The bands are r²SCAN's, corrected by a fit to HSE06's own levels at 36 k-points. Near the edges the fit misses a point that is left out of it by about 7 meV, on average.", "The bands have a gap of 4.47 eV, against a gap of 3.97 eV in r²SCAN with spin–orbit coupling.", "The sums count the calculated bands' states within 1.2 eV of the band edges, with BoltzTraP2's limit on the Fermi function's argument (fd._FD_XMAX) set to 60. For the second set, our script finds the mean squared velocity at each energy in bins of 0.005 meV, on up to eight randomly shifted k-meshes.", "BoltzTraP2 interpolated the bands from 585 k-points that symmetry leaves distinct, and misses further points near the edges by about 1 meV. The crystal's lattice planes lie up to 13.4 Å apart, so each k-point near a band edge was put on a line of 16 across the zone, at right angles to those planes. As a check, the sums were repeated with lines of half as many, and with a Fourier series that is smoother from one line to the next, each time with other random shifts. That changes the given tables of Seebeck coefficients and conductivities by 3% or less, with a coefficient's size taken as at least 86 μV/K and at most 500.", "The highest power factor is sought among the dopings of 10¹⁷ to 10²¹ per cm³ that give the coefficient the carriers' own sign, and leave the Fermi level within 0.5 eV of the gap. At 300 K its coefficient is under 100 μV/K in size, so the carriers' own conduction of heat would leave a poor thermoelectric."]}, "run_times": {"this_property": ["r²SCAN+SOC single point with band energies, 6 runs (34 atoms, 16 k-points): from 16 s (bands at 6 k-points) to 67 s (bands at 63 k-points) on 16 vCPUs (AMD EPYC), summing to 3.9 min.", "Gaussian-process model of a hybrid's correction to the bands, 3 runs: 2 s each on 4 vCPUs (AMD EPYC), summing to 6 s.", "HSE06+SOC single point with band energies, 4 runs (34 atoms, 12 k-points, light settings): from 74 s (bands at 6 k-points) to 4.8 min (bands at 9 k-points) on 32 vCPUs, summing to 8.9 min.", "r²SCAN+SOC single point with band energies, 5 runs (34 atoms, 16 k-points, bands at 90 k-points): 67 s to 2.7 min each on 16 vCPUs (Intel Xeon), summing to 8.3 min.", "BoltzTraP2, band interpolation and Boltzmann transport, 3 runs (34 atoms, 14 bands): from 12 s (316 irreducible k-points) to 24 s (585 irreducible k-points) on 4 vCPUs (AMD EPYC), summing to 50 s.", "Together these used 8.0 vCPU-hours."]}}